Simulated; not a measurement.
{"formula": "Ca3Ag3Sb2As", "space_group": "P-62m", "property": "Mössbauer parameters", "of": {"nucleus": "121Sb"}, "method": {"name": "r²SCAN", "program": "dft", "known_error": "These runs use's own PAW data, which differ from the ground state's."}, "notes": ["The parameters are for atoms at rest. Velocities are for the γ ray of 37.13 keV. The coupling is eQVzz, for the ground level's tabulated quadrupole moment Q of −543 mb (Stone, IAEA, INDC(NDS)-0833, 2021).", "Spin–orbit coupling is left out, which can move the gradients at and beside Sb. In our tests it moved some heavy elements' by next to nothing, and Bi's in Bi₂Se₃ by over half.", "The remaining notes are on the crystal's structure and ground state.", "The ground state's two gaps alone don't show whether spin–orbit coupling has inverted the bands."], "caution": "The crystal's structure or ground state is in some doubt; see the notes after the results.", "structure": {"cell": {"a": 7.433, "c": 4.479}, "sites": [["Ca", "3f", 0.399, 0, 0], ["Ag", "3g", 0.7596, 0, 0.5], ["Sb", "2d", "1/3", "2/3", 0.5], ["As", "1a", 0, 0, 0]], "relaxed_in": "r²SCAN", "starting_structure": "a calculated one from the Open Quantum Materials Database"}, "values": {"sites": {"Sb": {"isomer_shift_mm_per_s": 1.42, "quadrupole_coupling_mm_per_s": 7.92, "Vzz_1e21_V_per_m2": -18.1, "asymmetry": 0, "Vzz_axis": "along c"}}}, "ground_state": {"method": "r²SCAN", "program": "dft", "energy_above_hull_meV_per_atom": 23, "magnetic_order": "none"}, "notes_on_the_results": {"notes": ["By Löwdin's projections in the DFT code, Sb's valence shell holds 1.58 s and 4.22 p electrons, of which the p orbital along the axis of Vzz holds 1.48 electrons, and the two across it 1.37 each on average. These counts move charge from anions to cations, so they compare only between sites with like neighbours, and to about 0.03 electron. In our tests an imbalance of under 0.2 electron followed the gradient poorly. In a few test crystals an s electron was worth about −19 mm/s of shift, and a p electron +1.", "The isomer shift is against InSb, from the density at the nucleus by a straight line that is fitted to the measured shifts of 16 sites. How well it ranks similar crystals hasn't been tested.", "The remaining notes are on the crystal's structure and ground state.", "The ground state's bands, in r²SCAN, touch or overlap only slightly, and that functional can close a real gap."]}, "run_times": {"this_property": ["r²SCAN single point with electric field gradients (9 atoms, 2,178 k-points): 1.7 min on 4 vCPUs (Intel Xeon).", "r²SCAN single point with electric field gradients on a coarser k-mesh as a check (9 atoms, 1,134 k-points): 40 s on 4 vCPUs (Intel Xeon).", "r²SCAN single point (9 atoms, 225 k-points): 23 s on 4 vCPUs (AMD EPYC).", "Together these used 11 vCPU-minutes."]}}